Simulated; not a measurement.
{"formula": "TlAg3Cl2F6", "space_group": "C2/m", "property": "Bader charges", "method": {"name": "r²SCAN, with Bader's analysis of the density", "program": "our DFT code", "known_error": "In our tests on over 100 crystals, our DFT code's and VASP's mean charges of an element differed by 0.01 e in the median, and by about 0.3 e at most, in perchlorates, where our DFT code's match a calculation with all the electrons."}, "notes": ["A Bader charge is not an oxidation state: in a salt it's usually smaller, and in an alloy it also counts how the atoms share the space.", "Our own script averages the atoms' charges, and gives any maximum of the density on a bond between two like atoms of a non-metal or metalloid to those atoms.", "The values leave out spin–orbit coupling.", "The remaining notes are on the crystal's structure and ground state.", "r²SCAN can choose the wrong magnetic order, or give one to a crystal that really has none."], "caution": "The crystal's structure or ground state is in some doubt; see the notes after the results.", "values": {"mean_charges_e": {"Tl": 1.91, "Ag": 1.0, "Cl": -0.38, "F": -0.69}, "mean_basin_volumes_Å3": {"Tl": 15.9, "Ag": 17.0, "Cl": 25.6, "F": 15.0}}, "structure": {"cell": {"a": 12.694, "b": 6.824, "c": 4.825, "beta": 93.22}, "sites": [["Tl", "2a", 0, 0, 0], ["Ag", "2d", 0, 0.5, 0.5], ["Ag", "4e", 0.25, 0.25, 0], ["Cl", "4i", 0.3254, 0, 0.7055], ["F", "4i", 0.164, 0, 0.1959], ["F", "8j", 0.0692, 0.2319, 0.7635]], "relaxed_in": "r²SCAN", "starting_structure": "a calculated one from the Alexandria database"}, "ground_state": {"method": "r²SCAN", "program": "our DFT code", "energy_above_hull_meV_per_atom": 48, "magnetic_order": "antiferromagnetic"}, "notes_on_the_results": {"notes": ["The remaining notes are on the crystal's structure and ground state.", "Without a U, the gap in r²SCAN of a compound with moments on an open d shell can be several times too narrow."]}, "run_times": {"this_property": ["Our DFT code, r²SCAN single point with Bader charges (24 atoms, 200 k-points, spin-polarised): 76 s on 16 vCPUs (Intel Xeon)."]}}